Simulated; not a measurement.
{"formula": "GaSe", "space_group": "P-6m2", "property": "point defect", "of": {"defect": "Se vacancy", "site": ["Se", "2g", 0, 0, 0.3523]}, "method": {"name": "r²SCAN+rVV10 supercell at one k-point, searched from several starting structures in PBEsol, corrected for its size, and set against HSE06's band edges", "program": "VASP 6.6.1, with our DFT code for the band edges and the permittivity, and pydefect 0.10.1 for the correction", "known_error": "Seven anion vacancies' levels were 0.6 eV from measured ones on average; formation energies were 0.5 eV off for Schottky and Frenkel pairs, nearly all in halides, and a like calculation of neutral oxygen vacancies was 0.8 eV off."}, "notes": ["The remaining notes are on the crystal's structure and ground state.", "The gap in r²SCAN+rVV10 is typically 20 to 30% too narrow, by our tests."], "caution": "Some of these results are doubtful; see the notes after them.", "values": {"host_band_gap_eV": 1.84, "stable_charges": [0, -1, -2], "transition_levels": [{"charges": "0/-1", "above_valence_band_eV": 1.06, "below_conduction_band_eV": 0.78}, {"charges": "-1/-2", "above_valence_band_eV": 1.46, "below_conduction_band_eV": 0.38}], "formation_energy_with_fermi_level_at_valence_band_top_eV": {"+2": 2.46, "+1": 2.12, "0": 1.71, "-1": 2.78, "-2": 4.24}, "formation_energy_with_fermi_level_in_mid_gap_eV": 1.71, "growth_for_these_energies": {"favours_the_defect": "most", "chemical_potentials_from_elements_at_0_K_eV": {"Se": -1.35}, "in_equilibrium_with": ["elemental Ga"]}, "opposite_growth": {"chemical_potentials_from_elements_at_0_K_eV": {"Se": -0.77}, "in_equilibrium_with": ["solid Ga₂Se₃ from the Materials Project"], "adds_to_formation_energy_eV": 0.59}, "unpaired_electrons": {"0": 0, "-1": 1, "-2": 0}, "capture_of_a_carrier": {"charge_before": -1, "captures": "hole", "zero_phonon_line_eV": 1.06, "relaxation_energy_eV": 0.33, "mean_phonon_energy_meV": 18, "huang_rhys_factor": 18.5, "classical_barrier_to_nonradiative_capture_eV": 0.4, "emission_peak_if_radiative_eV": 0.73, "emission_width_at_300_K_eV": 0.32}}, "structure": {"cell": {"a": 3.755, "c": 16.06}, "sites": [["Ga", "2g", 0, 0, 0.0757], ["Ga", "2h", "1/3", "2/3", 0.4243], ["Se", "2g", 0, 0, 0.3523], ["Se", "2i", "2/3", "1/3", 0.1478]], "relaxed_in": "r²SCAN+rVV10", "starting_structure": "a measured one from the Crystallography Open Database"}, "ground_state": {"method": "r²SCAN+rVV10", "program": "our DFT code", "energy_above_hull_meV_per_atom": 0, "magnetic_order": "none"}, "notes_on_the_results": {"notes": ["Charges from +2 to −2 were calculated, in a supercell of 56 atoms whose images lie 9.9 Å apart. There, at one mean-value k-point, away from Γ, VASP relaxed 17 defect structures with PBEsol, and then, with r²SCAN+rVV10, the best at each charge that the defect held. A relaxation stops, often at its first step in the second functional, once it is predicted to gain under 4 meV more in the first or 8 meV in the second, and that gain is counted. One that runs out of steps may have up to 50 meV left. The size correction (after Kumagai and Oba) uses a static permittivity taken as 6.1 to 10.4 by axis. In our DFT code's perturbation theory with r²SCAN a polar vibration is too near zero in frequency to fix the permittivity, and that vibration is taken as real and very soft. Of two sites it is on the one that is lowest at a charge of 0, by 0.01 eV in PBEsol. Its other charges were started only there, and on another site its levels may differ.", "Aligned by the mean electrostatic potential, HSE06's valence-band top lies 0.18 eV below r²SCAN+rVV10's, and its conduction-band bottom 0.26 eV above r²SCAN+rVV10's, whose gap is 1.40 eV with the supercell's settings. Unless it is said below, a deep level stays put while those edges move, so its depth changes by that edge's shift.", "No positive state was found to be stable in the gap (though the crossing (+1/0) lies only 0.41 eV inside the valence band).", "At a charge of 0, its 3 nearest Ga (at first 2.46 Å away) move about 0.3 Å inwards. At a charge of −1, with one unpaired electron and 52% of the atoms' spin on three Ga, its 3 nearest Ga (at first 2.46 Å away) move by 0.3 to 0.6 Å inwards. At a charge of −2, its 3 nearest Ga (at first 2.46 Å away) move by 0.3 to 0.9 Å inwards.", "At a charge of +2 it or the atoms near it can rearrange, but the best such structure that was found misses being stable by 0.75 eV where it comes nearest: its 3 nearest Ga (at first 2.46 Å away) move about 0.4 Å outwards.", "At a charge of −1 the defect can capture a hole from the valence-band top, which frees 1.06 eV. The atoms then move, by 4.7 amu^½ Å in mass-weighted distance, and give 0.33 eV to phonons, so the emission peaks at 0.73 eV. Of that relaxation, 0.07 eV is the correction for the cell's size, mostly for the ions' polarisation beyond it. The motion and its forces are only those within the cell. By the forces that set off that motion, the phonons' mean energy is 18 meV, and so the Huang–Rhys factor is 19. That makes the band 0.18 eV wide at half its height in the cold, and 0.32 eV at 300 K. The two states' parabolas cross 0.40 eV up, which is the classical barrier to capture without light. Any error in HSE06's gap passes into these energies. Stiff modes rule the phonons' mean energy, so the Huang–Rhys factor is a lower bound. In our tests in GaN, this method's emission peaks were 0.15 to 0.9 eV too low.", "At a charge of +1, where it isn't stable, the last carriers may be the band's own, which only so small a cell holds near the defect."]}, "run_times": {"this_property": ["Our DFT code, r²SCAN single point, 2 runs (8 atoms): 8 s (72 k-points) and 13 s (300 k-points) on 4 vCPUs (AMD EPYC).", "Our DFT code, r²SCAN single point with band energies, 3 runs (8 atoms): from 9 s (128 k-points, bands at 4 k-points) to 17 s (72 k-points, bands at 56 k-points) on 4 vCPUs (AMD EPYC), summing to 36 s.", "Our DFT code, HSE06 single point with band energies (8 atoms, 98 k-points, bands at 3 k-points): 63 s on 16 vCPUs (AMD EPYC).", "Our DFT code, r²SCAN DFPT Γ-point phonons, permittivity and Born charges with their ground state (8 atoms, 128 k-points, 432-point k-mesh for the density and further k-points of its own for the field's response): 59 s on 16 vCPUs (AMD EPYC).", "pydefect, finite-size charge corrections, 17 runs: 2 to 3 s each on 4 vCPUs, summing to 37 s.", "Its runs, timed or not, include those on the perfect crystal, and any on an element, but not those behind its hull of competing phases."]}}